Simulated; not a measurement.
{"formula": "Rh4GaAs", "space_group": "Pmc2_1", "property": "Bader charges", "method": {"name": "r²SCAN, with Bader's analysis of the density", "program": "our DFT code", "known_error": "In our tests on over 100 crystals, our DFT code's and VASP's mean charges of an element differed by 0.01 e in the median, and by about 0.3 e at most, in perchlorates, where our DFT code's match a calculation with all the electrons."}, "notes": ["Sites are numbered by element in the order of the structure's list, and are given only where an element's atoms differ by 0.05 e or more.", "A Bader charge is not an oxidation state: in a salt it's usually smaller, and in an alloy it also counts how the atoms share the space.", "Our own script averages the atoms' charges, and gives any maximum of the density on a bond between two like atoms of a non-metal or metalloid to those atoms.", "Electrons between the atoms, as in an electride, count as an atom's unless the density has a maximum there."], "values": {"mean_charges_e": {"Rh": -0.22, "Ga": 0.65, "As": 0.22}, "charges_of_unlike_sites_e": {"Rh1": -0.11, "Rh2": -0.28, "Rh3": -0.22, "Rh4": -0.25}, "mean_basin_volumes_Å3": {"Rh": 15.0, "Ga": 10.8, "As": 12.9}}, "structure": {"cell": {"a": 4.02, "b": 7.587, "c": 5.5}, "sites": [["Rh", "2a", 0, 0.0521, 0], ["Rh", "2a", 0, 0.311, 0.3625], ["Rh", "2b", 0.5, 0.1717, 0.6805], ["Rh", "2b", 0.5, 0.4592, 0.0658], ["Ga", "2a", 0, 0.3625, 0.8091], ["As", "2b", 0.5, 0.1539, 0.2328]], "relaxed_in": "r²SCAN", "starting_structure": "a calculated one from the Materials Project"}, "ground_state": {"method": "r²SCAN", "program": "our DFT code", "energy_above_hull_meV_per_atom": 60, "magnetic_order": "none"}, "run_times": {"this_property": ["Our DFT code, r²SCAN single point with Bader charges (12 atoms, 540 k-points): 65 s on 4 vCPUs (AMD EPYC)."]}}